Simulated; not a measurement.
{"formula": "Cm2SeF4", "space_group": "R-3m", "property": "magnetocrystalline anisotropy and orbital moments", "method": {"name": "r²SCAN with spin–orbit coupling, in the projected form, self-consistently", "program": "dft", "known_error": "On insulators with first-row d³ or high-spin d⁵ ions in our tests, it missed the measured anisotropy by up to 0.35 meV per magnetic atom. On eight of those in the DFT code, second variation missed by up to 0.13 meV, which was half of that crystal's measured value, and gave the wrong sign for one with a tiny anisotropy. r²SCAN has no unique form for spins that can tilt. On 60 random magnets with small cells, in the DFT code but with older PAW data and coarser k-meshes, the spin–orbit part in its multicollinear form, which we trust less, differed from the projected form's by a median of 21%, and had the other sign for 6."}, "notes": ["The anisotropy is for 0 K, and includes the dipolar energy.", "The remaining notes are on the crystal's structure and ground state.", "Nearly all the compounds of Cm from which the hull is built are copies of like elements' compounds, so a missing competing phase is likelier than usual.", "The gap of a halide in r²SCAN is typically 25 to 35% too narrow, by our tests.", "With spin–orbit coupling a gap in r²SCAN is usually too narrow, so it needn't be nearer the real one than the gap without.", "r²SCAN can choose the wrong magnetic order, or give one to a crystal that really has none."], "structure": {"cell": {"a": 4.089, "c": 22.729}, "sites": [["Cm", "6c", 0, 0, 0.2434], ["Se", "3a", 0, 0, 0], ["F", "6c", 0, 0, 0.1397], ["F", "6c", 0, 0, 0.4317]], "relaxed_in": "r²SCAN", "starting_structure": "a calculated one, made by putting other elements into a structure from the Materials Project or the Crystallography Open Database, with its cell estimated from like compounds, by learned potentials and a fit to DFT's volumes"}, "values": {"anisotropy_constant_MJ_per_m3": -6.95, "anisotropy_energy_meV_per_magnetic_atom": -2.4, "easy_plane_at_right_angles_to": "c", "direction_is_clear_of_the_known_error": true}, "ground_state": {"method": "r²SCAN", "program": "dft", "energy_above_hull_meV_per_atom": 0, "magnetic_order": "antiferromagnetic"}, "notes_on_the_results": {"notes": ["In the calculated order, spins are parallel out to 4.21 Å, and opposed in all of the Cm–Cm pairs at 4.72 Å and in none at 5.87 Å. The real crystal's pattern can be another.", "The anisotropy is from self-consistent runs with spin–orbit coupling, which is too strong in a 5f shell for second variation. In r²SCAN, without the coupling, the spin moments within atomic spheres are Cm ±6.47 μB. Without spin–orbit coupling, and on a rough k-mesh, the gap is about 3.0 eV. With the coupling, the narrowest in the self-consistent runs is 2.69 eV.", "The spins lie in the plane at right angles to c. Along c they cost 2.38 meV per magnetic atom more, so K = −6.95 MJ/m³.", "The half-filled 5f shell's orbital moment isn't found here, so no magnetisation, anisotropy field or hardness is given. None of our tests had such a shell.", "The dipolar part is summed over the spin density of the run without spin–orbit coupling. It leaves out each atom's field on itself, taking an atom to be all the points that lie nearest to it. With touching spheres as the atoms, it would be −0.32 meV per magnetic atom, in place of −0.33.", "In its projected form, r²SCAN sees the spin density only along the direction that is being tested, so a tilt of the spins away from that direction has no exchange field.", "The finest k-mesh has 169 points, with a smearing of 0.05 eV. The directions are compared by their free energies at that smearing. The PAW data and the cutoff, of 627 eV, are the defaults of the DFT code."]}, "run_times": {"this_property": ["r²SCAN single point (14 atoms, 49 k-points, spin-polarised): 17 s on 8 vCPUs (Intel Xeon).", "NumPy and SciPy, dipolar sum over the spin density: 11 s on 8 vCPUs (Intel Xeon).", "r²SCAN single point with force-theorem magnetic anisotropy, continued from the converged state (14 atoms, 49 k-points, spin-polarised): 66 s on 8 vCPUs (Intel Xeon).", "r²SCAN+SOC single point, 4 runs (14 atoms, non-collinear): from 38 s (49 k-points) to 3.2 min (169 k-points) on 8 vCPUs (Intel Xeon), summing to 6.2 min.", "Together these used 62 vCPU-minutes."]}}